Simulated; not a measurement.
{"formula": "La2Pt9Ga", "space_group": "Cmmm", "property": "relaxed structure and formation energy", "method": {"name": "r²SCAN", "program": "our DFT code", "known_error": "On alloys and other crystals with few anions or none in our tests, it missed measured formation enthalpies by 0.05 eV per atom and volumes by 1.5% on average. Its competing phases and elements may have used any of our builds. Put on one zero, their energies agreed within 0.13 meV per atom in nine of ten, but about one magnetic run in fifty ended in another state."}, "notes": ["A learned potential took the relaxation's first steps, and DFT finished it. No distortion of lower symmetry was looked for, except any that an order of spins or orbitals brings, so the crystal may be unstable against one.", "The values with spin–orbit coupling rest on a further run, with no atom moved. All the others leave it out. In our tests on six compounds, our DFT code and VASP differed by 0.01 eV per atom on average in the coupling's effect on the formation energy.", "The hull is built from a list of measured and predicted phases of these elements, in the same method. Most of those were relaxed by a learned potential and then loosely by DFT, which in a few left the potential's cell as it was.", "In our tests the cohesive energies of 22 transition metals missed by 0.4 eV per atom on average, and a compound carries its elements' errors in proportion.", "The states at the Fermi level are averaged over about 0.1 eV.", "A label such as Pt1 counts that element's sites, in the structure's order.", "The formation energy is relative to double hcp La, fcc Pt and α-Ga.", "Our list of phases has no other structure of this formula, so none was compared."], "values": {"formation_energy_eV_per_atom": -0.907, "energy_above_hull_meV_per_atom": 0, "cohesive_energy_eV_per_atom": 6.06, "band_gap_eV": 0.0, "states_at_fermi_level_per_eV_per_atom": 0.49, "unenhanced_sommerfeld_coefficient_mJ_per_K2_per_mol_of_atoms": 1.16, "density_g_per_cm3": 15.67, "volume_Å3_per_atom": 18.57, "magnetic_order": "none", "formation_energy_with_spin_orbit_eV_per_atom": -0.875, "band_gap_with_spin_orbit_eV": 0.0, "states_at_fermi_level_with_spin_orbit_per_eV_per_atom": 0.52, "dimensions_of_bonding": 3, "is_polar": false, "nearest_neighbours_Å": {"Pt–Ga": 2.64, "Pt–Pt": 2.67, "La–Pt": 3.08}, "neighbours": {"La": "16 Pt at 3.08 to 3.54 Å and 2 Ga at 3.60 Å", "Pt1": "8 Pt (4 at 2.67 and 4 at 2.70 Å) and 4 La at 3.46 Å [icosahedron]", "Pt2": "8 Pt (2 at 2.67 and 6 at 2.75 Å) and 4 La at 3.39 Å [icosahedron]", "Pt3": "2 Ga at 2.67 Å, 6 Pt (4 at 2.69 and 2 at 2.75 Å) and 4 La at 3.54 Å [distorted icosahedron]", "Pt4": "1 Ga at 2.64 Å, 8 Pt at 2.69 to 3.17 Å and 3 La (1 at 3.08 and 2 at 3.14 Å)", "Ga": "8 Pt (4 at 2.64 and 4 at 2.67 Å) and 4 La at 3.60 Å [icosahedron]"}, "lowest_mixture_of_other_formulas": [{"formula": "LaPt5", "space_group": "P6/mmm", "share_of_atoms": 0.5, "formation_energy_eV_per_atom": -0.83, "structure_is_from": "the Materials Project"}, {"formula": "LaPt4Ga", "space_group": "Cmmm", "share_of_atoms": 0.5, "formation_energy_eV_per_atom": -0.981, "structure_is_by_analogy": true}], "energy_above_that_mixture_meV_per_atom": -1}, "structure": {"cell": {"a": 5.508, "b": 9.167, "c": 8.827}, "sites": [["La", "4k", 0, 0, 0.2368], ["Pt", "2b", 0.5, 0, 0], ["Pt", "4e", 0.25, 0.25, 0], ["Pt", "4f", 0.25, 0.25, 0.5], ["Pt", "8n", 0, 0.3361, 0.2542], ["Ga", "2c", 0.5, 0, 0.5]], "relaxed_in": "r²SCAN", "before_relaxation": {"source": "a guess, made by putting other elements into another crystal's structure, and relaxing or resizing it with learned potentials", "space_group": "Cmmm", "cell": {"a": 5.518, "b": 9.163, "c": 8.828}, "sites": [["La", "4k", 0, 0, 0.2357], ["Pt", "2b", 0.5, 0, 0], ["Pt", "4e", 0.25, 0.25, 0], ["Pt", "4f", 0.25, 0.25, 0.5], ["Pt", "8n", 0, 0.3384, 0.2546], ["Ga", "2c", 0.5, 0, 0.5]]}}, "notes_on_the_results": {"notes": ["The relaxed crystal is itself among the listed phases, one built by analogy with a form of La₂Ni₉Al.", "No lower state came from starting with parallel spins."]}, "run_times": {"relaxation_and_ground_state": ["The learned potential PET-MAD, first guess at the structure, which DFT may not use (12 atoms): 9 s on 4 vCPUs (AMD EPYC).", "Our DFT code, r²SCAN single point, 5 runs (12 atoms): from 11 s (144 k-points, light settings) to 36 s (384 k-points) on 4 vCPUs (AMD EPYC), summing to 1.9 min.", "Our DFT code, r²SCAN relaxation (12 atoms, 180 k-points, 5 steps): 12 s on 16 vCPUs (AMD EPYC).", "Our DFT code, r²SCAN single point with band energies (12 atoms, 180 k-points, bands at 188 k-points): 16 s on 16 vCPUs (AMD EPYC).", "Our DFT code, r²SCAN single point with density of states (12 atoms, 108 k-points, 864-point k-mesh for the density of states): 10 s on 16 vCPUs (AMD EPYC).", "Our DFT code, r²SCAN+SOC single point with density of states (12 atoms, 108 k-points, 864-point k-mesh for the density of states): 47 s on 16 vCPUs (AMD EPYC).", "Together these used 31 vCPU-minutes."]}}